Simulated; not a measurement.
{"formula": "Sc3MgN", "space_group": "P2_1/m", "property": "orbital make-up of the electronic states", "method": {"name": "r²SCAN, with Löwdin's projections of the states", "program": "our DFT code", "known_error": "In our tests on 61 crystals, our DFT code and VASP agreed within 0.05 eV on a centre and 1 point on a share nine times in ten, but another choice of orbitals often changes a share by 10 to 60% of itself, and typically moves a centre by 0.1 eV, or by 0.3 for an early metal's d and 0.7 for a metal's p."}, "notes": ["Our DFT code projects the states on free atoms' orbitals, made orthogonal by Löwdin's method, and our own script averages over energy, so counts and shares are approximate.", "A shell's centre is the mean energy of the middle 80% of its filled states, over all its element's atoms, and its marks are the means around their 10% and 90% points. Its count includes its share of the bonds, so a formally empty shell has one too.", "What a shell has below the lowest energy that is counted, as in the 2s bands of N, O and F, is left out, so its count can be short.", "Energies are from the Fermi level, and states are counted down to −12 eV. A shell may have gaps between its marks, so its centre is a mean and needn't be a level. Weight in a distant band can pull a mark far out, and the centre too.", "Densities of states are of both spins, and are converged to about 5%, except beside narrow peaks and in dips. Those at the Fermi level are averaged over about 0.1 eV, so beside a steep edge they take in its tail.", "The rest of the states lies in shells that aren't named, such as most elements' outer s, or in no orbital, as between the atoms. Most metals' empty p shells aren't projected on, so their neighbours' counts and shares take in part of that weight.", "The d shell of Sc is wide enough to take in part of the neighbours' states, so its weight in the filled states and at the Fermi level can be too high.", "The remaining notes are on the crystal's structure and ground state.", "r²SCAN can give a metal moments that are too large, or that the real one lacks, and can choose the wrong order."], "structure": {"cell": {"a": 5.589, "b": 3.233, "c": 10.712, "beta": 98.4}, "sites": [["Sc", "2e", 0.0354, 0.25, 0.3786], ["Sc", "2e", 0.62, 0.25, 0.1154], ["Sc", "2e", 0.8883, 0.25, 0.8854], ["Mg", "2e", 0.4621, 0.25, 0.6247], ["N", "2e", 0.254, 0.25, 0.001]], "relaxed_in": "r²SCAN", "starting_structure": "a calculated one from the Alexandria database"}, "values": {"filled_shells": {"Sc 3d": {"electrons_per_atom": 1.8, "centre_eV": -1.59, "lower_mark_eV": -4.5, "upper_mark_eV": -0.2}, "N 2p": {"electrons_per_atom": 4.2, "centre_eV": -4.25, "lower_mark_eV": -5.2, "upper_mark_eV": -3.4}}, "states_at_the_fermi_level_per_eV_per_atom": 0.59, "mean_states_per_eV_per_atom_in_ranges_from_the_fermi_level": {"−1.5 to 0 eV": 0.66, "−0.3 to 0 eV": 0.63, "0 to 0.3 eV": 0.65, "0 to 1.5 eV": 0.82}, "shares_at_the_fermi_level_percent": {"Sc 3d": 83, "N 2p": 2, "the rest": 16}, "states_at_the_fermi_level_per_eV_per_atom_of_its_element": {"Sc 3d": 0.81, "N 2p": 0.045}}, "ground_state": {"method": "r²SCAN", "program": "our DFT code", "energy_above_hull_meV_per_atom": 73, "magnetic_order": "antiferromagnetic"}, "notes_on_the_results": {"notes": ["Within 1.5 eV of the Fermi level the density of states, per eV and atom and averaged over about 0.1 eV, is highest (1.10) at +1.00 eV. Within 1.5 eV of the Fermi level it is lowest (0.39) at the lower end of that range.", "The remaining notes are on the crystal's structure and ground state.", "The crystal lies 73 meV per atom above another structure of this formula, one from Alexandria in space group Pm-3m."]}, "run_times": {"this_property": ["Our DFT code, r²SCAN single point with density of states, with its SCF unconverged (20 atoms, 231 k-points, 960-point k-mesh for the density of states, spin-polarised): 3.1 min on 16 vCPUs (AMD EPYC).", "Our DFT code, r²SCAN single point with density of states (20 atoms, 231 k-points, 960-point k-mesh for the density of states, spin-polarised): 4.8 min on 32 vCPUs (AMD EPYC).", "Together these used 3.4 vCPU-hours."]}}